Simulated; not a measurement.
{"formula": "Pd2MnAl", "space_group": "Fm-3m", "property": "optical response and colour of a metal", "method": {"name": "r²SCAN", "program": "dft", "known_error": "In our tests on 21 metals, its reflectance near 633 nm missed the measured one by 4 percentage points in the median, but by 19 to 28 in copper, TiN and AuAl₂, and in an earlier test by 38 in VN."}, "notes": ["The spectrum is that of independent particles, without local fields or spin–orbit coupling. The free electrons' damping isn't calculated, but taken as 0.1 eV. The transitions between bands are smeared by 0.1 eV, and their lifetimes, which would smooth peaks and dips, are left out.", "A reflectance is a flat surface's at normal incidence, and the colour is that of its mirror reflection in daylight. They and ε are means over polarisations. The film is free-standing and has that mean ε, and the sunlight is AM1.5G. The sphere is far smaller than the wavelength, and a value for a range is a mean over photon energy.", "These are the figures of the magnetic order that is given, and can change much with that order. The plasma energy and colour can be far off if the moments are false.", "The lowest plasmon is taken as the first energy at which ε₁ rises through zero with an ε₂ under 2, or under 5 if that zero is sharp. The strongest peak of energy loss can lie far higher. Over 8 eV ε₁ often grazes zero, so the plasmon can be many eV wide, and another zero could have counted. Its energy hasn't been tested against measurement.", "The remaining notes are on the crystal's structure and ground state.", "r²SCAN can give a metal moments that are too large, or that the real one lacks, and can choose the wrong order."], "caution": "The crystal's structure or ground state is in some doubt; see the notes after the results.", "structure": {"cell": {"a": 6.151}, "sites": [["Pd", "8c", 0.25, 0.25, 0.25], ["Mn", "4a", 0, 0, 0], ["Al", "4b", 0.5, 0.5, 0.5]], "relaxed_in": "r²SCAN", "starting_structure": "a calculated one from the Materials Project"}, "values": {"unscreened_plasma_energy_of_free_electrons_eV": 7.38, "lowest_plasmon_eV": 15.39, "interband_onset_eV": null, "reflectance_percent": {"450 nm": 40, "550 nm": 47, "633 nm": 58, "650 nm": 62}, "permittivity_at_633_nm": {"ε1": -5.5, "ε2": 7.1}, "interband_ε2": {"0.5 eV": 9.6, "0.75 eV": 5.8, "1 eV": 7.0, "1.25 eV": 7.8, "1.5 eV": 7.6, "2 eV": 6.6, "3 eV": 7.2, "5 eV": 9.0}, "plasmonic_quality_−ε1/ε2_at_633_nm": 0.77, "colour_CIELAB": {"L*": 75, "a*": 5, "b*": 8, "C*": 10}, "sunlight_absorbed_by_an_opaque_piece_percent": 32, "daylight_through_a_10_nm_film_percent": 46, "absorption_of_a_small_sphere_in_water_um2_per_um3": {"400 to 700 nm": 31, "700 to 1350 nm": 5.1}, "mean_interband_ε2_from_800_to_2500_nm": 7.1}, "ground_state": {"method": "r²SCAN", "program": "dft", "energy_above_hull_meV_per_atom": 17, "magnetic_order": "ferromagnetic", "kind_of_order_is_decided_in_this_method": false}, "notes_on_the_results": {"notes": ["The mean ε₁ first rises through zero at 3.20 eV, but with an ε₂ of 6.2 that is too damped to count as a plasmon. The lowest zero that is sharp, or has little loss, is the plasmon at 15.39 eV.", "Up to 8 eV, the mean ε₂ of the transitions between bands has local peaks of 8.2 at 1.4 eV, 8.0 at 2.8 eV and 9.5 at 4.8 eV. It is already over 1 at 0.3 eV, the lowest energy that is looked at, so no onset is given. A clear window, in which it stays under 1 just above the plasmon, is looked for only where the plasmon lies under 5 eV.", "Between 0.5 and 5 eV, a small sphere of it in water absorbs with its most prominent peak at 3.16 eV, where its cross-section for each volume is 42 μm² per μm³ and ε is −0.26 + 6.4i. By 5 eV that cross-section has risen further, to 53. The sphere's plasmon needs ε₁ near −3.5 and a small ε₂.", "The remaining notes are on the crystal's structure and ground state.", "The magnetic order is undecided, since the lowest states are too close to rank with confidence."]}, "run_times": {"this_property": ["r²SCAN single point with independent-particle optics (4 atoms, 16×16×16 k-mesh, 34 empty bands, spin-polarised): 2.1 min on 4 vCPUs (AMD EPYC)."]}}